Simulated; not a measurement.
{"formula": "Ba2Sc2O5", "space_group": "P4/mmm", "property": "refractive index and optical absorption", "method": {"name": "r²SCAN by independent particles, moved to HSE06's gap, without excitons, local fields, phonons or spin–orbit coupling", "program": "dft", "known_error": "In our tests on 54 crystals with direct gaps over 1.2 eV, it missed the refractive index measured below the gap by 3% on average, while Abbe numbers were about a quarter too high, and absorption near the edge was often only half the measured."}, "notes": ["The onsets share the error of HSE06's gap. In our tests on 150 semiconductors to which it gave 1 to 4 eV, HSE06 missed the measured gap by 0.3 eV on average, and was up to about 1 eV too narrow in ionic ones.", "The remaining notes are on the crystal's structure and ground state.", "The gap in r²SCAN is typically 20 to 30% too narrow, by our tests."], "caution": "The crystal's structure or ground state is in some doubt; see the notes after the results.", "structure": {"cell": {"a": 4.143, "c": 8.227}, "sites": [["Ba", "1a", 0, 0, 0], ["Ba", "1b", 0, 0, 0.5], ["Sc", "2h", 0.5, 0.5, 0.2389], ["O", "1c", 0.5, 0.5, 0], ["O", "4i", 0, 0.5, 0.2791]], "relaxed_in": "r²SCAN", "starting_structure": "a calculated one from the Alexandria database"}, "values": {"refractive_index_at_long_wavelengths": 1.97, "electronic_permittivity": 3.9, "refractive_index_at_589_nm": 2.02, "birefringence_at_long_wavelengths": 0.002, "birefringence_at_589_nm": 0.001, "abbe_number": 33, "onset_of_direct_absorption_at_1_per_μm_eV": 4.01, "onset_above_band_gap_eV": 1.06, "onset_of_direct_absorption_at_10_per_μm_eV": 5.45, "direct_absorption_at_589_nm_per_μm": 0, "efficiency_of_an_ideal_solar_cell_0.5_μm_thick_by_direct_absorption_percent": 0.1}, "ground_state": {"method": "r²SCAN", "program": "dft", "energy_above_hull_meV_per_atom": 48, "magnetic_order": "none"}, "notes_on_the_results": {"notes": ["Every transition is moved up by 1.03 eV, which makes the least direct gap 2.95 eV, as in HSE06. That is also its band gap.", "The transition across r²SCAN's least direct gap, at M, is forbidden or nearly so: its Kane energy 2|p|²/m is under 0.01 eV. No transition at that point up to 3.0 eV higher has a mean Kane energy of 1 eV.", "Direct absorption that is under 1 per μm, but can still matter in a thick piece, begins at the least direct gap of 2.95 eV.", "Some polarisation reaches 1 per μm at 3.93 eV, and at 4.65 eV all of them do, a spread of 0.72 eV. By axis, it is first reached at 3.93 eV across c and 4.65 eV along c.", "Up to 10 eV, the mean ε₂, smoothed by 0.1 eV, has peaks of 6.2 at 7.3 eV and 5.1 at 9.7 eV.", "Sunlight (AM1.5G) offers 2.2 mA/cm² above the band gap of 2.95 eV, of which a film 500 nm thick on a mirror, with no reflection at its front, absorbs 0.1. With only the radiative loss of a perfect absorber with that gap, a film's efficiency would be 0.1%.", "The remaining notes are on the crystal's structure and ground state.", "Another structure of this formula, one from the Materials Project in space group Pbam, lies 29 meV per atom below the crystal."]}, "run_times": {"this_property": ["HSE06 single point (9 atoms, 64 k-points): 9 s on 16 vCPUs (AMD EPYC).", "r²SCAN single point with independent-particle optics (9 atoms, 128 k-points, 86 bands, k·p interpolation between the k-points): 42 s on 4 vCPUs (AMD EPYC).", "r²SCAN single point with independent-particle optics (9 atoms, 128 k-points, 1 k-point for the optics, 34 empty bands): 10 s on 4 vCPUs (AMD EPYC).", "Together these used 5.9 vCPU-minutes."]}}